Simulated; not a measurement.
{"formula": "Ca2Pt7GaSi3", "space_group": "I-4m2", "property": "optical response and colour of a metal", "method": {"name": "r²SCAN", "program": "dft", "known_error": "In our tests on 21 metals, its reflectance near 633 nm missed the measured one by 4 percentage points in the median, but by 19 to 28 in copper, TiN and AuAl₂, and in an earlier test by 38 in VN."}, "notes": ["The spectrum is that of independent particles, without local fields or spin–orbit coupling. The free electrons' damping isn't calculated, but taken as 0.1 eV. The transitions between bands are smeared by 0.1 eV, and their lifetimes, which would smooth peaks and dips, are left out.", "A reflectance is a flat surface's at normal incidence, and the colour is that of its mirror reflection in daylight. They and ε are means over polarisations. The film is free-standing and has that mean ε, and the sunlight is AM1.5G. The sphere is far smaller than the wavelength, and a value for a range is a mean over photon energy.", "The lowest plasmon is taken as the first energy at which ε₁ rises through zero with an ε₂ under 2, or under 5 if that zero is sharp. The strongest peak of energy loss can lie far higher. Over 8 eV ε₁ often grazes zero, so the plasmon can be many eV wide, and another zero could have counted. Its energy hasn't been tested against measurement."], "values": {"unscreened_plasma_energy_of_free_electrons_eV": 3.28, "least_unscreened_plasma_energy_over_polarisations_eV": 1.66, "polarisation_of_plasmon_and_onset": "across c", "lowest_plasmon_eV": 14.92, "interband_onset_eV": null, "reflectance_percent": {"450 nm": 55, "550 nm": 59, "633 nm": 60, "650 nm": 59}, "permittivity_at_633_nm": {"ε1": -1.6, "ε2": 27}, "interband_ε2": {"0.5 eV": 31, "0.75 eV": 29, "1 eV": 34, "1.25 eV": 30, "1.5 eV": 29, "2 eV": 26, "3 eV": 12, "5 eV": 7.0}, "plasmonic_quality_−ε1/ε2_at_633_nm": 0.06, "colour_CIELAB": {"L*": 81, "a*": 0, "b*": 4, "C*": 4}, "sunlight_absorbed_by_an_opaque_piece_percent": 42, "daylight_through_a_10_nm_film_percent": 20, "width_of_hyperbolic_range_eV": 0.0, "absorption_of_a_small_sphere_in_water_um2_per_um3": {"400 to 700 nm": 16, "700 to 1350 nm": 4.0}, "mean_interband_ε2_from_800_to_2500_nm": 31}, "structure": {"cell": {"a": 4.021, "c": 27.582}, "sites": [["Ca", "4e", 0, 0, 0.3369], ["Pt", "2a", 0, 0, 0], ["Pt", "4e", 0, 0, 0.2059], ["Pt", "4f", 0, 0.5, 0.0721], ["Pt", "4f", 0, 0.5, 0.572], ["Ga", "2b", 0, 0, 0.5], ["Si", "2c", 0, 0.5, 0.25], ["Si", "4e", 0, 0, 0.1198]], "relaxed_in": "r²SCAN", "starting_structure": "a calculated one, made by putting other elements into a structure from the Materials Project or the Crystallography Open Database and relaxing it with the learned potential PET-OMat"}, "ground_state": {"method": "r²SCAN", "program": "dft", "energy_above_hull_meV_per_atom": 63, "magnetic_order": "none"}, "notes_on_the_results": {"notes": ["The free electrons' plasma energy is 3.28 eV (3.8 across c and 1.7 along c). The plasmon is given for light polarised across c, where the crystal conducts best. That polarisation's ε₁ first rises through zero at 0.65 eV, but with an ε₂ of 33 that is too damped to count as a plasmon. The lowest zero that is sharp, or has little loss, is the plasmon at 14.92 eV.", "Up to 8 eV, the mean ε₂ of the transitions between bands has a local peak of 37 at 0.9 eV. For light polarised across c, the ε₂ of the transitions between bands is already over 1 at 0.3 eV, the lowest energy that is looked at, so no onset is given. A clear window, in which it stays under 1 just above the plasmon, is looked for only where the plasmon lies under 5 eV.", "At 633 nm, depending on the polarisation, it reflects 59% across c and 61% along c, a contrast of 3 points by the unrounded values.", "The absorption of a small sphere of it in water has no strong, clear peak between 0.5 and 5 eV, but rises to 60 μm² per μm³ by 5 eV. The sphere's plasmon needs ε₁ near −3.5 and a small ε₂.", "From 6.88 eV to 8 eV, the highest that is looked at, ε₁ is negative for one polarisation and positive for another, and that is the widest of several such stretches. But to count as hyperbolic it has to be larger in size than ε₂ in both, and no such range is 0.05 eV wide. Within that stretch it comes nearest at 7.48 eV, where ε is 0.67 + 4.7i across c and −0.68 + 4.7i along c."]}, "run_times": {"this_property": ["r²SCAN single point with independent-particle optics (13 atoms, 256 k-points, 128-point k-mesh for the optics, 200 bands, k·p interpolation between the k-points): 2.2 min on 4 vCPUs (AMD EPYC)."]}}